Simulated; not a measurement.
{"formula": "C11H22INO2", "space_group": "P2_1", "property": "refractive index and optical absorption", "method": {"name": "r²SCAN+rVV10 by independent particles, moved to HSE06's gap, without excitons, local fields, phonons or spin–orbit coupling", "program": "dft", "known_error": "In our tests on three crystals of molecules or rare-gas atoms the refractive index was 6 to 9% too high, partly because their relaxed cells are denser than the measured ones."}, "notes": ["If p, d or f levels of I form a band edge, spin–orbit coupling mixes them, which can brighten a weak or forbidden transition, though not one that parity forbids, and can shrink the spread between polarisations.", "The onsets rest on HSE06's gap, which is too narrow in such crystals, and leave out excitons, which lower a real edge and so take back much of that error, or reverse it. In our two tests, that gap lay 0.3 and 0.4 eV above the measured edge of absorption.", "The remaining notes are on the crystal's structure and ground state.", "In a crystal of molecules, the gap in r²SCAN+rVV10 was typically 35 to 45% narrower than by G₀W₀ in our tests.", "With spin–orbit coupling a gap in r²SCAN+rVV10 is usually too narrow, so it needn't be nearer the real one than the gap without."], "caution": "Some of these results are doubtful; see the notes after them.", "values": {"refractive_index_at_long_wavelengths": 1.66, "electronic_permittivity": 2.75, "refractive_index_at_589_nm": 1.68, "refractive_index_at_589_nm_by_polarisation": {"along b": 1.67, "at 20° from a": 1.68, "at 40° from c": 1.69}, "birefringence_at_long_wavelengths": 0.013, "birefringence_at_589_nm": 0.015, "abbe_number": 45, "onset_of_direct_absorption_at_1_per_μm_eV": 5.69, "onset_above_band_gap_eV": 0.01, "onset_of_direct_absorption_at_10_per_μm_eV": 5.97, "direct_absorption_at_589_nm_per_μm": 0, "efficiency_of_an_ideal_solar_cell_0.5_μm_thick_by_direct_absorption_percent": 0.0}, "structure": {"cell": {"a": 8.092, "b": 10.51, "c": 7.991, "beta": 109.38}, "sites": [["C", "2a", 0.0104, -0.0014, 0.3383], ["C", "2a", 0.0497, 0.6247, 0.6055], ["C", "2a", 0.0539, 0.5, 0.8659], ["C", "2a", 0.1146, 0.6357, 0.9195], ["C", "2a", 0.1767, 0.8233, 0.7548], ["C", "2a", 0.1899, 0.1406, 0.8363], ["C", "2a", 0.2487, 0.6503, 0.104], ["C", "2a", 0.3258, 0.1218, 0.0191], ["C", "2a", 0.3607, 0.632, 0.7947], ["C", "2a", 0.4342, 0.6061, 0.1193], ["C", "2a", 0.4918, 0.6656, 0.9743], ["H", "2a", 0.0026, 0.6974, 0.9093], ["H", "2a", 0.0491, 0.9731, 0.0814], ["H", "2a", 0.0585, 0.1921, 0.4404], ["H", "2a", 0.0446, 0.418, 0.6122], ["H", "2a", 0.0429, 0.8558, 0.7315], ["H", "2a", 0.0587, 0.1159, 0.8354], ["H", "2a", 0.115, 0.6158, 0.5067], ["H", "2a", 0.1531, 0.9924, 0.3922], ["H", "2a", 0.1627, 0.4344, 0.9205], ["H", "2a", 0.1873, 0.2393, 0.7925], ["H", "2a", 0.2188, 0.8475, 0.6426], ["H", "2a", 0.2044, 0.589, 0.1926], ["H", "2a", 0.2186, 0.0814, 0.7371], ["H", "2a", 0.2656, 0.8645, 0.8752], ["H", "2a", 0.2898, 0.1759, 0.1191], ["H", "2a", 0.3481, 0.7946, 0.2621], ["H", "2a", 0.3317, 0.0217, 0.0588], ["H", "2a", 0.3495, 0.529, 0.7773], ["H", "2a", 0.3986, 0.6716, 0.6863], ["H", "2a", 0.4256, 0.4341, 0.2093], ["H", "2a", 0.4797, 0.1383, 0.7503], ["H", "2a", 0.4967, 0.7688, 0.994], ["O", "2a", 0.2493, 0.7801, 0.1536], ["O", "2a", 0.4443, 0.472, 0.1049], ["N", "2a", 0.1795, 0.6821, 0.7709], ["I", "2a", 0.3746, 0.3514, 0.4739]], "relaxed_in": "r²SCAN+rVV10", "starting_structure": "a measured one from the Crystallography Open Database"}, "ground_state": {"method": "r²SCAN+rVV10", "program": "dft", "energy_above_hull_meV_per_atom": 117, "magnetic_order": "none"}, "notes_on_the_results": {"notes": ["Every transition is moved up by 0.73 eV, which makes the least direct gap 5.68 eV, as in HSE06. That is also its band gap.", "The transition across r²SCAN+rVV10's least direct gap, at Γ, is weak: its Kane energy 2|p|²/m is 0.94 eV, as a mean over polarisations. The first transition at that point whose mean Kane energy is 1 eV or more lies 0.26 eV higher.", "Some polarisation reaches 1 per μm at 5.68 eV, and at 5.91 eV all of them do, a spread of 0.23 eV. The first polarisation lies along b and the last at 30° from c, 90° apart.", "Up to 13 eV, the mean ε₂, smoothed by 0.1 eV, has a peak of 1.7 at 6.9 eV.", "Spin–orbit coupling, which is left out, narrows the least direct gap by 0.22 eV, and may move the onsets by as much.", "The remaining notes are on the crystal's structure and ground state.", "Its volume ends 6% smaller than in the measured structure from which it began. The calculation leaves out thermal and zero-point expansion."]}, "run_times": {"this_property": ["HSE06 single point with band energies (74 atoms, 8 k-points, bands at 4 k-points): 45 s on 16 vCPUs (Intel Xeon).", "r²SCAN+rVV10 single point with independent-particle optics (74 atoms, 36 k-points, 265 bands, k·p interpolation between the k-points): 47 s on 16 vCPUs (AMD EPYC).", "r²SCAN+rVV10 single point with independent-particle optics (74 atoms, 36 k-points, 1 k-point for the optics, 114 empty bands): 40 s on 16 vCPUs (Intel Xeon).", "Together these used 35 vCPU-minutes."]}}